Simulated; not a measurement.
{"formula": "CaYMo2O8", "space_group": "I-4", "property": "electronic permittivity and Born charges", "method": {"name": "HSE06 perturbation theory, with the ions held, on the structure from r²SCAN+U (U = 2.7 eV on Mo), in its magnetic order and averaged over that order's domains", "program": "dft", "known_error": "In our tests of HSE06 on 15 magnetic insulators, beside four in which it gave no value or didn't finish, the electronic permittivity was typically 6% from the measured one, and no crystal's mean error was much over 10%, except in two compounds of Eu, whose values were 20 and 51% too high, but no tested crystal had a moment on a 4d or 5d metal."}, "notes": ["The indices and the reflectance, at normal incidence, hold well below the gap and above the vibrations, and the polarisability is by Clausius and Mossotti's relation. A single permittivity is a mean over directions, and the single index and the reflectance follow from the mean electronic permittivity. The principal indices are listed lowest first, and the birefringence is their spread.", "Tensors have x along a and y in the plane of a and b, and a Born tensor is that of the atom at its site's listed position, with a row for each direction of the field. An element's sites are numbered in the structure's order.", "The structure's stability wasn't tested in HSE06.", "The remaining notes are on the crystal's structure and ground state.", "The gap in r²SCAN+U may be too narrow, but a U on Mo or W can also open a gap in a crystal that is really a metal.", "r²SCAN+U can choose the wrong magnetic order, or give one to a crystal that really has none.", "A U can give moments to a compound with one d electron that really has none, as it does the metal SrVO₃, and VO₂, whose ions really pair."], "caution": "Some of these results are doubtful; see the notes after them.", "values": {"electronic_permittivity": 4.27, "refractive_index": 2.07, "principal_refractive_indices": [2.058, 2.069, 2.069], "birefringence": 0.011, "reflectance_below_the_gap": 0.121, "electronic_polarisability_Å3_per_formula_unit": 18.9, "electronic_permittivity_tensor": [[4.28, 0, 0], [0, 4.28, 0], [0, 0, 4.24]], "born_charges_e": [{"site": "Ca", "mean": 2.8, "tensor": [[2.87, 0.11, 0], [-0.11, 2.87, 0], [0, 0, 2.67]]}, {"site": "Y", "mean": 4.42, "tensor": [[4.77, 0.27, 0], [-0.27, 4.77, 0], [0, 0, 3.73]]}, {"site": "Mo1", "mean": 5.11, "tensor": [[4.99, -0.43, 0], [0.43, 4.99, 0], [0, 0, 5.36]]}, {"site": "Mo2", "mean": 4.92, "tensor": [[4.84, -0.08, 0], [0.08, 4.84, 0], [0, 0, 5.07]]}, {"site": "O1", "mean": -2.05, "tensor": [[-1.69, -0.75, 0.59], [-0.83, -2.38, 0.94], [0.55, 1.08, -2.07]]}, {"site": "O2", "mean": -2.27, "tensor": [[-2.16, -1.02, -0.56], [-0.99, -2.5, -0.44], [-0.61, -0.75, -2.14]]}]}, "structure": {"cell": {"a": 5.195, "c": 11.231}, "sites": [["Ca", "2a", 0, 0, 0], ["Y", "2c", 0, 0.5, 0.25], ["Mo", "2b", 0, 0, 0.5], ["Mo", "2d", 0, 0.5, 0.75], ["O", "8g", 0.1589, 0.2414, 0.4148], ["O", "8g", 0.1729, 0.7568, 0.8311]], "relaxed_in": "r²SCAN+U (U = 2.7 eV on Mo)", "starting_structure": "a calculated one from the Alexandria database"}, "ground_state": {"method": "r²SCAN+U", "program": "dft", "energy_above_hull_meV_per_atom": 28, "magnetic_order": "antiferromagnetic"}, "notes_on_the_results": {"notes": ["Where the gap without exact exchange is narrow or closed, as it is here, HSE06's electronic permittivity can be far off."]}, "run_times": {"this_property": ["HSE06 single point (24 atoms, 30 k-points, spin-polarised): 5.5 min on 16 vCPUs (AMD EPYC).", "HSE06 DFPT permittivity and Born charges with their ground state (24 atoms, 30 k-points, further k-points of its own for the field's response, spin-polarised): 20 min on 32 vCPUs (Intel Xeon).", "Together these used 12 vCPU-hours."]}}